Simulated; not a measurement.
{"formula": "AgCuPO4", "space_group": "Pbca", "property": "relaxed structure and formation energy", "method": {"name": "r²SCAN", "program": "dft", "known_error": "On oxides and halides in our tests, it missed measured formation enthalpies by 0.07 eV per atom and volumes by 1% on average. Its competing phases and elements may have used any of our builds. Put on one zero, their energies agreed within 0.13 meV per atom in nine of ten, but about one magnetic run in fifty ended in another state."}, "notes": ["The hull is built from a list of measured and predicted phases of these elements, in the same method. Most of those were relaxed by a learned potential and then loosely by DFT, which in a few left the potential's cell as it was.", "In our tests the cohesive energies of 22 transition metals missed by 0.4 eV per atom on average, and a compound carries its elements' errors in proportion.", "A label such as O1 counts that element's sites, in the structure's order.", "The formation energy is relative to fcc Ag, fcc Cu, black P (measured enthalpies usually start from red P or else from white P, which lies higher) and O₂ molecules.", "r²SCAN binds monovalent Cu in oxides too weakly against divalent Cu and the metal, by about 0.1 eV for each Cu atom in our test against measurement. So it makes Cu₂O unstable against CuO and Cu, though the real one is stable.", "r²SCAN can choose the wrong magnetic order, or give one to a crystal that really has none."], "caution": "Some of these results are doubtful; see the notes after them.", "values": {"formation_energy_eV_per_atom": -1.496, "energy_above_hull_meV_per_atom": 6, "cohesive_energy_eV_per_atom": 4.57, "band_gap_eV": 1.23, "gap_is_direct": false, "least_direct_gap_eV": 1.26, "density_g_per_cm3": 5.24, "volume_Å3_per_atom": 12.07, "magnetic_order": "antiferromagnetic", "kind_of_order_is_decided_in_this_method": true, "net_moment_μB_per_formula_unit": 0.0, "dimensions_of_bonding": 3, "is_polar": false, "nearest_neighbours_Å": {"P–O": 1.53, "Cu–O": 1.91, "Ag–O": 2.32}, "neighbours": {"Ag": "6 O at 2.32 to 2.89 Å and 2 Ag at 3.01 Å [1 more O at 3.25 Å]", "Cu": "5 O at 1.91 to 2.20 Å [CuO₅ trigonal bipyramid]", "P": "4 O (1 at 1.53, 2 at 1.55 and 1 at 1.56 Å)", "O1": "1 P at 1.55 Å, 1 Cu at 1.91 Å (P–O–Cu 130°) and 2 Ag at 2.45 and 2.89 Å", "O2": "1 P at 1.56 Å, 2 Cu at 1.99 and 2.04 Å and 1 Ag at 2.75 Å", "O3": "1 P at 1.53 Å and 3 Ag (1 at 2.32, 1 at 2.43 and 1 at 2.60 Å)", "O4": "1 P at 1.55 Å and 2 Cu at 1.94 and 2.20 Å"}, "shortest_distances_of_other_pairs_Å": {"Cu–Cu": 3.09, "Ag–P": 3.12, "Ag–Cu": 3.54}, "lowest_mixture_of_other_formulas": [{"formula": "Cu3(PO4)2", "space_group": "P-1", "share_of_atoms": 0.619, "formation_energy_eV_per_atom": -1.667, "structure_is_from": "the Materials Project"}, {"formula": "Ag3PO4", "space_group": "C2/c", "share_of_atoms": 0.381, "formation_energy_eV_per_atom": -1.234, "structure_is_by_analogy": true}], "energy_above_that_mixture_meV_per_atom": 6}, "measured": ["Measured at an unlisted temperature: a = 5.702 Å, b = 7.500 Å and c = 15.751 Å (Quarton and Oumba, Materials Research Bulletin, 1983; COD 1509291). The relaxed volume is 0.3% larger. In the measured cell, the relaxed fractional coordinates put every atom within 0.19 Å of its measured place.", "Measured: volume 12.03 Å³/atom (diffraction)."], "structure": {"cell": {"a": 5.631, "b": 7.568, "c": 15.859}, "sites": [["Ag", "8c", 0.1356, 0.1744, 0.2166], ["Cu", "8c", 0.1139, 0.6815, 0.5234], ["P", "8c", 0.0964, 0.5196, 0.8893], ["O", "8c", 0.0431, 0.6563, 0.1126], ["O", "8c", 0.0518, 0.1639, 0.5639], ["O", "8c", 0.139, 0.5797, 0.7988], ["O", "8c", 0.1658, 0.5035, 0.4377]], "relaxed_in": "r²SCAN", "before_relaxation": {"source": "a measured one from the Crystallography Open Database", "space_group": "Pbca", "cell": {"a": 5.702, "b": 7.5, "c": 15.751}, "sites": [["Ag", "8c", 0.1245, 0.1656, 0.2141], ["Cu", "8c", 0.1158, 0.6762, 0.5296], ["P", "8c", 0.0988, 0.5307, 0.8902], ["O", "8c", 0.0321, 0.6481, 0.1151], ["O", "8c", 0.0572, 0.1777, 0.5686], ["O", "8c", 0.1698, 0.5836, 0.8014], ["O", "8c", 0.179, 0.504, 0.4417]]}}, "notes_on_the_results": {"notes": ["DFT reaches this structure both by itself and after a learned potential has taken the relaxation's first steps. No distortion of lower symmetry was looked for, except any that an order of spins or orbitals brings, so the crystal may be unstable against one.", "Through its 6 O, Ag shares edges with 2 Ag, 1 Cu and 2 P, and corners with 4 Ag (Ag–O–Ag 108 to 125°), 2 Cu and 2 P. Through its 5 O, Cu shares edges with 1 Ag and 1 Cu, and corners with 2 Ag, 2 Cu (Cu–O–Cu 100°) and 5 P. Through its 4 O, P shares edges with 2 Ag, and corners with 2 Ag and 5 Cu.", "The Ag₃PO₄ in the mixture lies 12 meV per atom below a measured form, which is in space group P-43n (COD 1007043).", "Another structure of this formula, a measured one (COD 4332531) in space group P2_1/c, lies 3 meV per atom below the crystal, which counts as a tie, and its volume is about 3% smaller.", "The relaxed crystal is itself among the listed phases, one from the Materials Project, and the Materials Project or the COD lists a sample in its space group.", "The band gap is indirect, from a point near k = (0.37, 0, 0.5) to a point near k = (0, 0.33, 0). The least direct gap lies at the zone-boundary point k = (0, 0, 0.5). Here k is in the reciprocal axes of the conventional cell.", "Without a U, the gap in r²SCAN of a compound with moments on an open d shell can be several times too narrow."]}, "run_times": {"relaxation_and_ground_state": ["The learned potential PET-MAD, first guess at the structure, which DFT may not use (56 atoms): 29 s on 4 vCPUs (Intel Xeon).", "r²SCAN single point, 37 runs: from 12 s (56 atoms, 36 k-points, light settings) to 2.1 min (56 atoms, 60 k-points, spin-polarised) on 16 vCPUs (AMD EPYC), summing to 30 min.", "r²SCAN relaxation, 2 runs (56 atoms, spin-polarised, 8 steps): 53 s (18 k-points) and 74 s (36 k-points) on 16 vCPUs (AMD EPYC).", "r²SCAN single point with band energies, 2 runs (56 atoms, 60 k-points, spin-polarised): 1.7 min (bands at 29 k-points) and 1.8 min (bands at 37 k-points) on 16 vCPUs (AMD EPYC).", "Together these used 9.5 vCPU-hours."]}}